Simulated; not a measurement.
{"formula": "Sr2Mg15Ag2", "space_group": "R-3m", "property": "relaxed structure and formation energy", "method": {"name": "r²SCAN", "program": "dft", "known_error": "On alloys and other crystals with few anions or none in our tests, it missed measured formation enthalpies by 0.05 eV per atom and volumes by 1.5% on average. Its competing phases and elements may have used any of our builds. Put on one zero, their energies agreed within 0.13 meV per atom in nine of ten, but about one magnetic run in fifty ended in another state."}, "notes": ["A learned potential took the relaxation's first steps, and DFT finished it. No distortion of lower symmetry was looked for, except any that an order of spins or orbitals brings, so the crystal may be unstable against one.", "The hull is built from a list of measured and predicted phases of these elements, in the same method. Most of those were relaxed by a learned potential and then loosely by DFT, which in a few left the potential's cell as it was.", "In our tests the cohesive energies of 22 transition metals missed by 0.4 eV per atom on average, and a compound carries its elements' errors in proportion.", "The states at the Fermi level are averaged over about 0.1 eV.", "A label such as Mg1 counts that element's sites, in the structure's order.", "The formation energy is relative to fcc Sr (ferromagnetic in r²SCAN, unlike the real metal; the moments lower that metal by about 8 meV per Sr atom), hcp Mg and fcc Ag.", "Our list of phases has no other structure of this formula, so none was compared."], "values": {"formation_energy_eV_per_atom": -0.041, "energy_above_hull_meV_per_atom": 61, "cohesive_energy_eV_per_atom": 1.88, "band_gap_eV": 0.0, "states_at_fermi_level_per_eV_per_atom": 0.46, "unenhanced_sommerfeld_coefficient_mJ_per_K2_per_mol_of_atoms": 1.09, "density_g_per_cm3": 2.67, "volume_Å3_per_atom": 24.73, "magnetic_order": "none", "dimensions_of_bonding": 3, "is_polar": false, "nearest_neighbours_Å": {"Ag–Ag": 2.96, "Mg–Mg": 2.97, "Sr–Ag": 3.6}, "neighbours": {"Sr": "1 Ag at 3.60 Å and 18 Mg at 3.70 to 4.07 Å", "Mg1": "8 Mg (4 at 2.97 and 4 at 2.98 Å), 2 Ag at 3.17 Å and 2 Sr at 3.93 Å [icosahedron]", "Mg2": "8 Mg at 2.97 to 3.18 Å, 2 Ag at 3.34 Å and 2 Sr at 3.70 Å [distorted icosahedron]", "Mg3": "8 Mg at 2.98 to 3.18 Å, 1 Ag at 3.21 Å and 3 Sr (1 at 3.77, 1 at 3.80 and 1 at 4.07 Å)", "Ag": "1 Ag at 2.96 Å, 12 Mg (3 at 3.17, 3 at 3.21 and 6 at 3.34 Å) and 1 Sr at 3.60 Å"}, "lowest_mixture_of_other_formulas": [{"formula": "SrMg9Ag2", "space_group": "I4_1/amd", "share_of_atoms": 0.632, "formation_energy_eV_per_atom": -0.124, "structure_is_from": "Alexandria"}, {"formula": "Sr2Mg17", "space_group": "P6_3/mmc", "share_of_atoms": 0.232, "formation_energy_eV_per_atom": -0.053, "structure_is_from": "the Materials Project"}, {"formula": "Sr6Mg23", "space_group": "Fm-3m", "share_of_atoms": 0.136, "formation_energy_eV_per_atom": -0.082, "structure_is_from": "the Materials Project"}], "energy_above_that_mixture_meV_per_atom": 61}, "structure": {"cell": {"a": 10.351, "c": 15.195}, "sites": [["Sr", "6c", 0, 0, 0.3342], ["Mg", "9d", 0.5, 0, 0.5], ["Mg", "18f", 0.2899, 0, 0], ["Mg", "18h", 0.1648, 0.8352, 0.1803], ["Ag", "6c", 0, 0, 0.0973]], "relaxed_in": "r²SCAN", "before_relaxation": {"source": "a calculated one from the Alexandria database", "space_group": "R-3m", "cell": {"a": 10.36, "c": 15.326}, "sites": [["Sr", "6c", 0, 0, 0.3339], ["Mg", "9d", 0.5, 0, 0.5], ["Mg", "18f", 0.2911, 0, 0], ["Mg", "18h", 0.1645, 0.8355, 0.1802], ["Ag", "6c", 0, 0, 0.0981]]}}, "notes_on_the_results": {"notes": ["No moments survive from a start with parallel spins."]}, "run_times": {"relaxation_and_ground_state": ["The learned potential PET-MAD, first guess at the structure, which DFT may not use (19 atoms): 15 s on 4 vCPUs (AMD EPYC).", "r²SCAN single point, 2 runs (19 atoms): 13 s (80 k-points, light settings) and 76 s (3×3×3 k-mesh, spin-polarised) on 4 vCPUs (Intel Xeon).", "r²SCAN single point, 2 runs (19 atoms): 12 s (80 k-points, spin-polarised, light settings) and 14 s (200 k-points) on 16 vCPUs (Intel Xeon).", "r²SCAN relaxation, 2 runs (19 atoms, 4 steps): 17 s (108 k-points) and 22 s (200 k-points) on 16 vCPUs (Intel Xeon).", "r²SCAN single point with band energies (19 atoms, 108 k-points, bands at 69 k-points): 23 s on 16 vCPUs (Intel Xeon).", "Together these used 30 vCPU-minutes."]}}